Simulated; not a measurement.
{"formula": "Ca2La4Ti5O18", "space_group": "R-3m", "property": "relaxed structure and formation energy", "method": {"name": "r²SCAN", "program": "dft", "known_error": "On oxides and halides in our tests, it missed measured formation enthalpies by 0.07 eV per atom and volumes by 1% on average. Its competing phases and elements may have used any of our builds. Put on one zero, their energies agreed within 0.13 meV per atom in nine of ten, but about one magnetic run in fifty ended in another state."}, "notes": ["A learned potential took the relaxation's first steps, and DFT finished it. No distortion of lower symmetry was looked for, except any that an order of spins or orbitals brings, so the crystal may be unstable against one.", "The hull is built from a list of measured and predicted phases of these elements, in the same method. Most of those were relaxed by a learned potential and then loosely by DFT, which in a few left the potential's cell as it was.", "In our tests the cohesive energies of 22 transition metals missed by 0.4 eV per atom on average, and a compound carries its elements' errors in proportion.", "A label such as La1 counts that element's sites, in the structure's order.", "Our list of phases has no other structure of this formula, so none was compared.", "The relaxed crystal is itself among the listed phases, one from the Materials Project.", "The gap in r²SCAN is typically 20 to 30% too narrow, by our tests."], "values": {"formation_energy_eV_per_atom": -3.53, "energy_above_hull_meV_per_atom": 54, "cohesive_energy_eV_per_atom": 6.79, "band_gap_eV": 2.8, "gap_is_direct": true, "least_direct_gap_eV": 2.8, "density_g_per_cm3": 5.59, "volume_Å3_per_atom": 11.91, "magnetic_order": "none", "dimensions_of_bonding": 3, "is_polar": false, "nearest_neighbours_Å": {"Ti–O": 1.85, "La–O": 2.51, "Ca–O": 2.64}, "neighbours": {"Ca": "12 O (3 at 2.64, 6 at 2.75 and 3 at 2.81 Å) [CaO₁₂ cuboctahedron]", "La1": "12 O (3 at 2.53, 6 at 2.75 and 3 at 2.82 Å) [LaO₁₂ cuboctahedron]", "La2": "12 O (3 at 2.51, 6 at 2.76 and 3 at 2.92 Å) [LaO₁₂ anticuboctahedron]", "Ti1, Ti2 and Ti3": "6 O at 1.85 to 2.05 Å [TiO₆ octahedron, uneven bonds, angles 84 to 101°]", "O1": "1 Ti at 1.85 Å and 4 La (1 at 2.51, 1 at 2.53 and 2 at 2.76 Å)", "O2": "2 Ti at 1.93 and 2.05 Å (175° apart), 1 Ca at 2.64 Å and 3 La (2 at 2.75 and 1 at 2.92 Å)", "O3": "2 Ti at 1.93 and 1.94 Å (179° apart), 3 Ca (2 at 2.75 and 1 at 2.81 Å) and 1 La at 2.82 Å"}, "shortest_distances_of_other_pairs_Å": {"Ca–Ti": 3.33, "La–Ti": 3.37, "La–La": 3.6, "Ti–Ti": 3.87, "Ca–La": 3.89, "Ca–Ca": 3.98}, "lowest_mixture_of_other_formulas": [{"formula": "La2Ti2O7", "space_group": "P2_1", "share_of_atoms": 0.379, "formation_energy_eV_per_atom": -3.639, "structure_is_from": "the Materials Project"}, {"formula": "CaTiO3", "space_group": "Pnma", "share_of_atoms": 0.345, "formation_energy_eV_per_atom": -3.447, "structure_is_from": "the Materials Project"}, {"formula": "La2TiO5", "space_group": "Pnma", "share_of_atoms": 0.276, "formation_energy_eV_per_atom": -3.678, "structure_is_from": "the Materials Project"}], "energy_above_that_mixture_meV_per_atom": 54}, "structure": {"cell": {"a": 5.491, "c": 39.697}, "sites": [["Ca", "6c", 0, 0, 0.3635], ["La", "6c", 0, 0, 0.0872], ["La", "6c", 0, 0, 0.1881], ["Ti", "3a", 0, 0, 0], ["Ti", "6c", 0, 0, 0.2775], ["Ti", "6c", 0, 0, 0.4498], ["O", "18h", 0.1606, 0.8394, 0.1379], ["O", "18h", 0.1665, 0.8335, 0.4169], ["O", "18h", 0.1656, 0.8344, 0.9718]], "relaxed_in": "r²SCAN", "before_relaxation": {"source": "a calculated one from the Materials Project", "space_group": "R-3m", "cell": {"a": 5.535, "c": 40.002}, "sites": [["Ca", "6c", 0, 0, 0.3609], ["La", "6c", 0, 0, 0.087], ["La", "6c", 0, 0, 0.1872], ["Ti", "3a", 0, 0, 0], ["Ti", "6c", 0, 0, 0.2769], ["Ti", "6c", 0, 0, 0.4496], ["O", "18h", 0.1601, 0.8399, 0.1377], ["O", "18h", 0.1663, 0.8337, 0.4168], ["O", "18h", 0.1661, 0.8339, 0.9721]]}}, "notes_on_the_results": {"notes": ["Through its 12 O, Ca shares faces with 3 Ca, 3 La and 8 Ti, and corners with 6 Ca and 6 La. Through its 12 O, La1 shares faces with 3 Ca, 4 La and 7 Ti, and corners with 3 Ca and 6 La. Through its 12 O, La2 shares faces with 7 La and 4 Ti, and corners with 3 Ca, 6 La and 3 Ti. Through its 6 O, Ti1 shares faces with 6 Ca and 2 La, and corners with 6 Ti (Ti–O–Ti 179°). Through its 6 O, Ti2 shares faces with 4 Ca and 4 La, and corners with 6 Ti (Ti–O–Ti 175 to 179°). Through its 6 O, Ti3 shares faces with 1 Ca and 6 La, and corners with 3 La and 3 Ti (Ti–O–Ti 175°).", "The formation energy is relative to fcc Ca, double hcp La, ω-Ti (lower in r²SCAN than its usual form) and O₂ molecules.", "No moments survive from a start with parallel spins.", "The band gap is direct, at Γ."]}, "run_times": {"relaxation_and_ground_state": ["The learned potential PET-MAD, first guess at the structure, which DFT may not use (29 atoms): 15 s on 4 vCPUs (AMD EPYC).", "r²SCAN single point, 2 runs (29 atoms): 23 s (49 k-points, spin-polarised) and 23 s (121 k-points) on 4 vCPUs (AMD EPYC).", "r²SCAN relaxation (29 atoms, 49 k-points, 8 steps): 17 s on 16 vCPUs (AMD EPYC).", "r²SCAN single point with band energies (29 atoms, 49 k-points, bands at 28 k-points): 9 s on 16 vCPUs (AMD EPYC).", "r²SCAN single point with band energies (29 atoms, 49 k-points, bands at 3 k-points): 16 s on 4 vCPUs (AMD EPYC).", "Together these used 12 vCPU-minutes."]}}